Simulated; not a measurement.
{"formula": "Na2PO2N", "space_group": "Cmc2_1", "property": "effective masses", "method": {"name": "r²SCAN without spin–orbit coupling or phonons, as the bare bands' conductivity masses, averaged over each edge's carriers at 300 K", "program": "The DFT code and BoltzTraP2 26.3.1", "known_error": "We have no test on bands as narrow as its holes', whose masses depend strongly on the functional, and whose real carriers often hop as small polarons, while in our tests the electrons' masses of 12 semiconductors were 8% off HSE06's."}, "notes": ["A carrier's mass is the harmonic mean over directions.", "The distance to the next band is the least at one k-point, among the states within 0.1 eV of the edge.", "Values are capped at 50 mₑ. A heavier mass is only rough, and the interpolation's noise can make it far too light.", "Coordinates of k are in the reciprocal axes of the conventional cell.", "The remaining notes are on the crystal's structure and ground state.", "The gap in r²SCAN is typically 20 to 30% too narrow, by our tests."], "structure": {"cell": {"a": 10.107, "b": 6.087, "c": 4.863}, "sites": [["Na", "8b", 0.162, 0.1577, 0], ["P", "4a", 0, 0.3581, 0.4662], ["O", "8b", 0.1246, 0.2149, 0.525], ["N", "4a", 0, 0.4146, 0.1386]], "relaxed_in": "r²SCAN", "starting_structure": "a calculated one, made by putting other elements into a structure from the Materials Project or the Crystallography Open Database and relaxing it with the learned potential PET-OMat"}, "values": {"electron_mass_mₑ": 0.52, "electron_masses_by_direction_mₑ": {"along a": 0.46, "along b": 0.5, "along c": 0.61}, "electron_density_of_states_mass_mₑ": 0.51, "effective_density_of_conduction_states_at_300_K_per_cm3": 9.3e+18, "conduction_bottom_at": "Γ", "distance_to_the_next_conduction_band_eV": 3.02, "hole_mass_mₑ": 8.0, "hole_masses_by_direction_mₑ": {"along c": 4.2, "along b": 7.4, "along a": "over 50"}, "hole_density_of_states_mass_mₑ": 11, "effective_density_of_valence_states_at_300_K_per_cm3": 8.9e+20, "valence_top_at": "near k = (0, 0.48, 0)", "distance_to_the_next_valence_band_eV": 0.39}, "ground_state": {"method": "r²SCAN", "program": "dft", "energy_above_hull_meV_per_atom": 0, "magnetic_order": "none"}, "notes_on_the_results": {"notes": ["Holes, whose edge lies at a point near k = (0, 0.48, 0): 4.23 mₑ along c, 7.44 along b and 190 along a, with a harmonic mean of 7.97. Their density-of-states mass, with all bands and valleys, is 10.8 mₑ. At the edge's own wavevector, the next band lies 0.52 eV lower. Among the states within 0.1 eV of the edge, that vertical distance falls to about 0.39 eV."]}, "run_times": {"this_property": ["r²SCAN single point with band energies, 3 runs (12 atoms, 72 k-points): from 12 s (bands at 4 k-points) to 26 s (bands at 72 k-points) on 4 vCPUs (Intel Xeon), summing to 52 s.", "r²SCAN single point with band energies, 4 runs (12 atoms, 72 k-points): from 11 s (bands at 150 k-points) to 14 s (bands at 320 k-points) on 16 vCPUs (Intel Xeon), summing to 48 s.", "BoltzTraP2, band interpolation and Boltzmann transport (12 atoms, 3 bands, 470 irreducible k-points): 19 s on 4 vCPUs (Intel Xeon).", "Together these used 18 vCPU-minutes."]}}